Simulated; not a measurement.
{"formula": "CuAuBr4", "space_group": "C2/c", "property": "Bader charges", "method": {"name": "r²SCAN+rVV10, with Bader's analysis of the density", "program": "our DFT code", "known_error": "In our tests on over 100 crystals, our DFT code's and VASP's mean charges of an element differed by 0.01 e in the median, and by about 0.3 e at most, in perchlorates, where our DFT code's match a calculation with all the electrons."}, "notes": ["A Bader charge is not an oxidation state: in a salt it's usually smaller, and in an alloy it also counts how the atoms share the space.", "Our own script averages the atoms' charges, and gives any maximum of the density on a bond between two like atoms of a non-metal or metalloid to those atoms.", "The values leave out spin–orbit coupling.", "The remaining notes are on the crystal's structure and ground state.", "r²SCAN binds monovalent Cu in halides too weakly against divalent Cu and the metal, by 0.3 to 0.5 eV for each Cu atom in our tests against measurement. So it makes the real CuCl, CuBr and CuI unstable, and halides with less Cu too stable.", "r²SCAN+rVV10 puts Cu's and Ag's filled d levels too high, so such a compound's gap is typically 1 to 2 eV too narrow, and can close."], "structure": {"cell": {"a": 12.936, "b": 4.172, "c": 12.971, "beta": 109.7}, "sites": [["Cu", "4e", 0, 0.4366, 0.25], ["Au", "4a", 0, 0, 0], ["Br", "8f", 0.1171, 0.3377, 0.6546], ["Br", "8f", 0.125, 0.1194, 0.3967]], "relaxed_in": "r²SCAN+rVV10", "starting_structure": "a calculated one, made by putting other elements into a structure from the Materials Project or the Crystallography Open Database and relaxing it with the learned potential PET-OMat"}, "values": {"mean_charges_e": {"Cu": 0.65, "Au": 0.52, "Br": -0.29}, "mean_basin_volumes_Å3": {"Cu": 13.7, "Au": 21.5, "Br": 32.2}}, "ground_state": {"method": "r²SCAN+rVV10", "program": "our DFT code", "energy_above_hull_meV_per_atom": 28, "magnetic_order": "none"}, "notes_on_the_results": {"notes": ["The remaining notes are on the crystal's structure and ground state.", "Another structure of this formula, one from Alexandria in space group C2/c too but with its atoms arranged differently, lies 13 meV per atom below the crystal."]}, "run_times": {"this_property": ["Our DFT code, r²SCAN+rVV10 single point with Bader charges (12 atoms, 288 k-points): 38 s on 16 vCPUs (Intel Xeon)."]}}